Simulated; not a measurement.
{"formula": "CH9Cl2N5", "space_group": "P2_1/c", "property": "effective masses", "method": {"name": "r²SCAN+rVV10 without spin–orbit coupling or phonons, as the bare bands' conductivity masses, averaged over each edge's carriers at 300 K", "program": "The DFT code and BoltzTraP2 26.3.1"}, "notes": ["A carrier's mass is the harmonic mean over directions.", "The distance to the next band is the least at one k-point, among the states within 0.1 eV of the edge.", "A density-of-states mass gives the effective density of states at 300 K, and can lie under the conductivity mass where a band isn't parabolic.", "Values are capped at 50 mₑ. A heavier mass is only rough, and the interpolation's noise can make it far too light.", "Coordinates of k are in the reciprocal axes of the conventional cell.", "The remaining notes are on the crystal's structure and ground state.", "In a crystal of molecules, the gap in r²SCAN+rVV10 was typically 35 to 45% narrower than by G₀W₀ in our tests."], "values": {"electron_mass_mₑ": 5.1, "electron_masses_by_direction_mₑ": {"at 9° from the normal to the ab plane": 3.0, "at 9° from a": 4.0, "along b": "over 50"}, "electron_density_of_states_mass_mₑ": 4.2, "effective_density_of_conduction_states_at_300_K_per_cm3": 2.2e+20, "conduction_bottom_at": "Γ", "distance_to_the_next_conduction_band_eV": 0.0, "hole_mass_mₑ": 12, "hole_masses_by_direction_mₑ": {"at 15° from the normal to the ab plane": 7.7, "at 15° from a": 14, "along b": 23}, "hole_density_of_states_mass_mₑ": 11, "effective_density_of_valence_states_at_300_K_per_cm3": 9.7e+20, "valence_top_at": "near k = (0.17, 0, 0)", "distance_to_the_next_valence_band_eV": 0.0}, "structure": {"cell": {"a": 4.52, "b": 21.225, "c": 6.894, "beta": 94.76}, "sites": [["C", "4e", 0.0752, 0.1241, 0.115], ["H", "4e", 0.0076, 0.0786, 0.5559], ["H", "4e", 0.1239, 0.6855, 0.7762], ["H", "4e", 0.1885, 0.7018, 0.4464], ["H", "4e", 0.1939, 0.6452, 0.1695], ["H", "4e", 0.1901, 0.2177, 0.8208], ["H", "4e", 0.2364, 0.0455, 0.4068], ["H", "4e", 0.3029, 0.1218, 0.4861], ["H", "4e", 0.3367, 0.0466, 0.12], ["H", "4e", 0.3635, 0.0978, 0.9262], ["N", "4e", 0.0393, 0.6706, 0.4952], ["N", "4e", 0.0509, 0.6113, 0.2164], ["N", "4e", 0.0587, 0.1784, 0.8188], ["N", "4e", 0.141, 0.0884, 0.4423], ["N", "4e", 0.3001, 0.0904, 0.0623], ["Cl", "4e", 0.3224, 0.5428, 0.7838], ["Cl", "4e", 0.4675, 0.7083, 0.045]], "relaxed_in": "r²SCAN+rVV10", "starting_structure": "a measured one from the Crystallography Open Database"}, "ground_state": {"method": "r²SCAN+rVV10", "program": "dft", "energy_above_hull_meV_per_atom": 188, "magnetic_order": "none"}, "notes_on_the_results": {"notes": ["Electrons, whose edge lies at Γ: 3.04 mₑ at 9° from the normal to the ab plane, 4.04 at 9° from a and 71 along b, with a harmonic mean of 5.08. Their density-of-states mass, with all bands and valleys, is 4.22 mₑ. At the edge's own wavevector, the next band lies 0.01 eV higher. Among the states within 0.1 eV of the edge, that vertical distance falls to zero."], "on_the_method": {"known_error": "We have no test on crystals of molecules or on bands as narrow as its electrons' and holes', whose masses depend strongly on the functional, and whose real carriers often hop as small polarons."}}, "run_times": {"this_property": ["r²SCAN+rVV10 single point with band energies, 6 runs (68 atoms, 18 k-points): from 11 s (bands at 1 k-point) to 2.2 min (bands at 320 k-points) on 16 vCPUs (Intel Xeon), summing to 5.9 min.", "BoltzTraP2, band interpolation and Boltzmann transport (68 atoms, 14 bands, 273 irreducible k-points): 5 s on 4 vCPUs (AMD EPYC).", "Together these used 94 vCPU-minutes."]}}